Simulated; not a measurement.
{"formula": "Ag3InBr8", "space_group": "C2/m", "property": "electric field gradients and quadrupole couplings", "method": {"name": "r²SCAN+rVV10", "program": "dft", "known_error": "In our tests on 74 crystals, none a known magnet or with a U, 83 quadrupole couplings lay typically 10% from the measured ones, but small ones can be far off, and in four salts with nearly degenerate d orbitals Fe's Mössbauer splittings were mostly 1.6 to 3 times too large."}, "notes": ["The gradients are for atoms at rest. Vzz is the tensor's principal value of largest size. A coupling is the size of eQVzz/h, for the isotope's tabulated quadrupole moment Q (Stone, IAEA, INDC(NDS)-0833, 2021). A site's number counts its element's sites in the structure's order.", "Spin–orbit coupling is left out, which can move the gradients at and beside In. In our tests it moved some heavy elements' by next to nothing, and Bi's in Bi₂Se₃ by over half.", "The gradients are those of the magnetic state, whose order, uneven filling of the orbitals or slight distortion can give a site a gradient or an asymmetry that the structure's symmetry forbids. Where it makes a site's atoms differ, the largest is given. An NQR line leaves out the hyperfine field of that order, which would split it.", "The remaining notes are on the crystal's structure and ground state.", "Without a U, r²SCAN+rVV10 can turn an insulating oxide or halide with moments into a metal.", "r²SCAN+rVV10 can give a metal moments that are too large, or that the real one lacks, and can choose the wrong order."], "caution": "Some of these results are doubtful; see the notes after them.", "values": {"sites": {"Ag1": {"Vzz_1e21_V_per_m2": -3.42, "asymmetry": 0.07}, "Ag2": {"Vzz_1e21_V_per_m2": 1.86, "asymmetry": 0.94}, "In": {"Vzz_1e21_V_per_m2": 6.99, "asymmetry": 0.13, "isotope": "115In", "quadrupole_coupling_size_MHz": 130, "highest_NQR_line_MHz": 21.7}, "Br1": {"Vzz_1e21_V_per_m2": -24.0, "asymmetry": 0.03, "Vzz_axis": "at 89° to its shortest bond (to Ag)", "isotope": "79Br", "quadrupole_coupling_size_MHz": 179, "highest_NQR_line_MHz": 89.5}, "Br2": {"Vzz_1e21_V_per_m2": 6.45, "asymmetry": 0.0, "Vzz_axis": "at 60° to its shortest bond (to Ag)", "isotope": "79Br", "quadrupole_coupling_size_MHz": 48.1, "highest_NQR_line_MHz": 24.1}, "Br3": {"Vzz_1e21_V_per_m2": -21.2, "asymmetry": 0.54, "Vzz_axis": "at 88° to its shortest bond (to In)", "isotope": "79Br", "quadrupole_coupling_size_MHz": 158, "highest_NQR_line_MHz": 82.8}}}, "structure": {"cell": {"a": 13.655, "b": 7.628, "c": 7.336, "beta": 119.37}, "sites": [["Ag", "2a", 0, 0, 0], ["Ag", "4f", 0.25, 0.25, 0.5], ["In", "2b", 0, 0.5, 0], ["Br", "4i", 0.2532, 0, 0.2588], ["Br", "4i", 0.2662, 0, 0.7798], ["Br", "8j", 0.0065, 0.2523, 0.7511]], "relaxed_in": "r²SCAN+rVV10", "starting_structure": "a calculated one from the Alexandria database"}, "ground_state": {"method": "r²SCAN+rVV10", "program": "dft", "energy_above_hull_meV_per_atom": 17, "magnetic_order": "antiferromagnetic", "kind_of_order_is_decided_in_this_method": false}, "notes_on_the_results": {"notes": ["By Löwdin's projections, Br1's p orbital along the axis of Vzz holds 1.93 electrons, and the two across it 1.74 each on average; Br2's p orbital along the axis of Vzz holds 1.73 electrons, and the two across it 1.80 each on average; Br3's p orbital along the axis of Vzz holds 1.92 electrons, and the two across it 1.72 each on average. These counts move charge from anions to cations, so they compare only between sites with like neighbours, and to about 0.03 electron. In our tests an imbalance of under 0.2 electron followed the gradient poorly.", "At Ag1, Ag2 and In, a coarser mesh of k-points may change the gradient by up to a quarter, or by 0.04 × 10²¹ V/m² where it is small.", "Where the asymmetry is near 1, Vzz's sign and axis say little.", "The remaining notes are on the crystal's structure and ground state.", "The magnetic order is undecided, since the lowest states are too close to rank with confidence."]}, "run_times": {"this_property": ["r²SCAN+rVV10 single point with electric field gradients, 2 runs (24 atoms, spin-polarised): 78 s (160 k-points) and 1.8 min (288 k-points) on 16 vCPUs.", "r²SCAN+rVV10 single point (24 atoms, 160 k-points, spin-polarised): 75 s on 16 vCPUs (AMD EPYC).", "Together these used 70 vCPU-minutes."]}}